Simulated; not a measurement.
{"formula": "SrMn3Br8", "space_group": "R-3m", "property": "magnetic ground state among collinear orders", "method": {"name": "r²SCAN+U+rVV10 (U = 1.7 eV on Mn)", "program": "dft", "known_error": "On oxides and halides with a U in our tests, it told rightly whether a magnet has a net moment or is an antiferromagnet in 158 of 184, missed measured ordered moments by 0.3 μB on average, and gave an order to 10 of 11 that really have none. Its competing phases and elements may have used any of our builds. Put on one zero, their energies agreed within 0.13 meV per atom in nine of ten, but about one magnetic run in fifty ended in another state."}, "notes": ["The moments are spins alone, and a site's is that within a sphere whose radius is about 0.4 of its atom's shortest bond.", "A label such as Br2 counts that element's sites, in the structure's order.", "In our tests on five chlorides and bromides, the gap in r²SCAN with a U was up to 1.5 eV too narrow."], "caution": "Some of these results are doubtful; see the notes after them.", "values": {"magnetic_order": "antiferromagnetic", "kind_of_order_is_decided_in_this_method": true, "net_moment_μB_per_formula_unit": 0.0, "site_moments_μB": {"Mn": [4.58, -4.58], "Br2": [0.04, -0.04], "Br1": [0.06, -0.06]}, "list_of_orders": [{"order": "the ground state's order (spins opposed in none of the Mn–Mn pairs at 4.03 Å, all at 6.68 Å and none at 6.98 Å)", "energy_meV_per_magnetic_atom": -0.7}, {"order": "parallel spins", "energy_meV_per_magnetic_atom": 0}, {"order": "spins opposed in 2/3 of the Mn–Mn pairs at 4.03 Å, 1/3 at 6.68 Å and 1/3 at 6.98 Å", "energy_meV_per_magnetic_atom": 1.0}, {"order": "spins opposed in 2/3 of the Mn–Mn pairs at 4.03 Å, 2/3 at 6.68 Å and 1/3 at 6.98 Å", "energy_meV_per_magnetic_atom": 1.2}]}, "structure": {"cell": {"a": 8.063, "c": 18.76}, "sites": [["Sr", "3a", 0, 0, 0], ["Mn", "9e", 0.5, 0, 0], ["Br", "6c", 0, 0, 0.2533], ["Br", "18h", 0.152, 0.848, 0.5846]], "relaxed_in": "r²SCAN+U+rVV10 (U = 1.7 eV on Mn)", "starting_structure": "a calculated one from the Alexandria database"}, "ground_state": {"method": "r²SCAN+U+rVV10", "program": "dft", "energy_above_hull_meV_per_atom": 50}, "notes_on_the_results": {"notes": ["By their coarse meshes of k-points, the list's energies can be several meV off.", "The crystal's relaxation began in space group C2/m with 12 atoms in the primitive cell, and ended within 0.03 Å of the higher symmetry of space group R-3m.", "Spins are parallel out to 4.03 Å, and opposed in all of the Mn–Mn pairs at 6.67 Å and in none at 6.98 Å. The spins form alternating (001) layers, 6.3 Å apart.", "This is the lowest state found from 11 collinear starts. The list's distances and energies, per Mn, are from rougher runs with fewer k-points, on the structure relaxed from parallel spins. With the two compared states relaxed and with the full k-points, this state lies 0.7 meV per Mn below parallel spins. The list leaves out further states, from +1.4 up."]}}